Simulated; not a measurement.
{"series": "Crystals in Pm-3m with 1 Ag and 1 X in the primitive cell: Hall coefficients", "what_changes": "the element X, and at times its site or the structure's type", "about": "These values are gathered from the members' own records, and the series may have further members that aren't given here. A pair of members is compared in the methods that have both. The methods disagree on it if two put it in opposite orders, each by more than any stated margin, and it's otherwise too close to tell if one is within that margin. Signs are counted likewise. A percentage is null where the mean size is within the margin. Agreement between methods doesn't show that they're right.", "quantities": [{"quantity": "the mean weak-field Hall coefficient at 295 K, for equal mean free paths, in 1e-10 m³/C", "methods_and_checks": ["Plane-wave PAW DFT, on perfect crystals at zero pressure, some of which may really be disordered, or stable only at another pressure or temperature. The main method is r²SCAN. Every method takes the main one's 0 K lattice. The transport is semiclassical, and the scattering isn't calculated: all states are assumed to have equal paths. The mean is a third of the Hall tensor's trace, and is negative for electrons. Our Hall coefficients missed their lab check, which was fixed beforehand for equal paths. In 15 nonmagnetic compounds at room temperature, two of them silicides and none an aluminide, the main method's differed from the measured ones by a median 59%, with one sign wrong, and 5 of 14 elements' signs were wrong too. For equal times the compounds' differed by 57%, with no sign wrong. With the phonons' own scattering they differed by 39%, with no sign wrong, in the 14 that gave a value. Most of the measurements are of films or were read off figures, and three doubtful ones were left out. Other studies of three of our worst misses, which we looked for only afterwards, differ from those used by up to tenfold and lie nearer to ours, so these figures may overstate our errors up to twofold."], "members": [{"member": "LiAg (Pm-3m)", "r²SCAN": -1.21, "PBEsol": -1.24, "LAK": -1.2, "HSE06": -1.18, "r²SCAN with spin–orbit coupling": -1.19}, {"member": "MgAg (Pm-3m)", "r²SCAN": 0.557, "PBEsol": 0.523, "LAK": 0.578, "HSE06": 0.55, "r²SCAN with spin–orbit coupling": 0.538}, {"member": "ScAg (Pm-3m)", "note": "In HSE06 the program warned of a possible lower state, with a gap or unpaired spins, though true metals can get that warning too. None was searched for.", "r²SCAN": 0.524, "PBEsol": 0.374, "LAK": 0.55, "HSE06": 0.554, "r²SCAN with spin–orbit coupling": 0.499}, {"member": "AgZn (Pm-3m)", "note": "The mean Hall coefficient's sign depends on the scattering: r²SCAN's for equal paths is the opposite of that for the phonons' own scattering in RPBE, and so may be wrong.", "r²SCAN": 0.49, "PBEsol": 0.475, "LAK": 0.514, "HSE06": 0.507, "r²SCAN with spin–orbit coupling": 0.483}, {"member": "YAg (Pm-3m)", "note": "In HSE06 the program warned of a possible lower state, with a gap or unpaired spins, though true metals can get that warning too. None was searched for.", "r²SCAN": 1.16, "PBEsol": 1.44, "LAK": 1.02, "HSE06": 1.02, "r²SCAN with spin–orbit coupling": 1.14}, {"member": "AgCd (Pm-3m)", "note": "Its lattice has imaginary harmonic phonons at 295 K in r²SCAN, PBEsol and RPBE, of up to 2.2i meV. Whether the real crystal keeps this structure wasn't calculated. The mean Hall coefficient's sign depends on the scattering: r²SCAN's for equal paths is the opposite of that for equal times, and so may be wrong.", "r²SCAN": 0.521, "PBEsol": 0.514, "LAK": 0.541, "HSE06": 0.558, "r²SCAN with spin–orbit coupling": 0.525}, {"member": "LaAg (Pm-3m)", "note": "In HSE06 the program warned of a possible lower state, with a gap or unpaired spins, though true metals can get that warning too. None was searched for. Its lattice has imaginary harmonic phonons at 295 K in r²SCAN and PBEsol, of up to 3i meV. Whether the real crystal keeps this structure wasn't calculated. In r²SCAN the program warned that its phonons hadn't converged with their meshes.", "r²SCAN": 1.41, "PBEsol": 0.459, "LAK": 0.941, "HSE06": 1.7, "r²SCAN with spin–orbit coupling": 1.41}], "agreement": {"margin": 0.05, "all methods": {"on_each_member's_sign": {"agree": 7, "disagree": 0}, "on_each_pair's_order": {"agree": 11, "disagree": 3, "too_close_to_tell": 7}}, "PBEsol against r²SCAN": {"on_each_member's_sign": {"agree": 7, "disagree": 0}, "on_each_pair's_order": {"agree": 11, "disagree": 3, "too_close_to_tell": 7}, "mean_difference": -0.13, "mean_absolute_difference_as_percent_of_the_mean_size": 25.0, "mean_absolute_difference_in_changes_between_members_as_percent_of_their_mean_size": 43.3}, "LAK against r²SCAN": {"on_each_member's_sign": {"agree": 7, "disagree": 0}, "on_each_pair's_order": {"agree": 15, "disagree": 1, "too_close_to_tell": 5}, "mean_difference": -0.0726, "mean_absolute_difference_as_percent_of_the_mean_size": 12.1, "mean_absolute_difference_in_changes_between_members_as_percent_of_their_mean_size": 19.7}, "HSE06 against r²SCAN": {"on_each_member's_sign": {"agree": 7, "disagree": 0}, "on_each_pair's_order": {"agree": 15, "disagree": 0, "too_close_to_tell": 6}, "mean_difference": 0.0367, "mean_absolute_difference_as_percent_of_the_mean_size": 9.4, "mean_absolute_difference_in_changes_between_members_as_percent_of_their_mean_size": 15.1}, "r²SCAN with spin–orbit coupling against r²SCAN": {"on_each_member's_sign": {"agree": 7, "disagree": 0}, "on_each_pair's_order": {"agree": 16, "disagree": 0, "too_close_to_tell": 5}, "mean_difference": -0.00671, "mean_absolute_difference_as_percent_of_the_mean_size": 1.6, "mean_absolute_difference_in_changes_between_members_as_percent_of_their_mean_size": 2.2}}}, {"quantity": "the mean weak-field Hall coefficient at 295 K, for equal relaxation times, in 1e-10 m³/C", "methods_and_checks": ["Plane-wave PAW DFT, on perfect crystals at zero pressure, some of which may really be disordered, or stable only at another pressure or temperature. The main method is r²SCAN. Every method takes the main one's 0 K lattice. The transport is semiclassical, and the scattering isn't calculated: all states are assumed to have equal times. The mean is a third of the Hall tensor's trace, and is negative for electrons. Our Hall coefficients missed their lab check, which was fixed beforehand for equal paths. In 15 nonmagnetic compounds at room temperature, two of them silicides and none an aluminide, the main method's differed from the measured ones by a median 59%, with one sign wrong, and 5 of 14 elements' signs were wrong too. For equal times the compounds' differed by 57%, with no sign wrong. With the phonons' own scattering they differed by 39%, with no sign wrong, in the 14 that gave a value. Most of the measurements are of films or were read off figures, and three doubtful ones were left out. Other studies of three of our worst misses, which we looked for only afterwards, differ from those used by up to tenfold and lie nearer to ours, so these figures may overstate our errors up to twofold."], "members": [{"member": "LiAg (Pm-3m)", "r²SCAN": -0.67, "PBEsol": -0.666, "LAK": -0.684, "HSE06": -0.672, "r²SCAN with spin–orbit coupling": -0.719}, {"member": "MgAg (Pm-3m)", "r²SCAN": -0.031, "PBEsol": -0.068, "LAK": -0.028, "HSE06": -0.075, "r²SCAN with spin–orbit coupling": -0.061}, {"member": "ScAg (Pm-3m)", "note": "In HSE06 the program warned of a possible lower state, with a gap or unpaired spins, though true metals can get that warning too. None was searched for.", "r²SCAN": 0.454, "PBEsol": 0.479, "LAK": 0.454, "HSE06": 0.394, "r²SCAN with spin–orbit coupling": 0.445}, {"member": "AgZn (Pm-3m)", "note": "The mean Hall coefficient's sign depends on the scattering: r²SCAN's for equal paths is the opposite of that for the phonons' own scattering in RPBE, and so may be wrong.", "r²SCAN": 0.044, "PBEsol": 0.034, "LAK": 0.074, "HSE06": 0.05, "r²SCAN with spin–orbit coupling": 0.034}, {"member": "YAg (Pm-3m)", "note": "In HSE06 the program warned of a possible lower state, with a gap or unpaired spins, though true metals can get that warning too. None was searched for.", "r²SCAN": 1.0, "PBEsol": 1.48, "LAK": 0.819, "HSE06": 0.931, "r²SCAN with spin–orbit coupling": 0.968}, {"member": "AgCd (Pm-3m)", "note": "Its lattice has imaginary harmonic phonons at 295 K in r²SCAN, PBEsol and RPBE, of up to 2.2i meV. Whether the real crystal keeps this structure wasn't calculated. The mean Hall coefficient's sign depends on the scattering: r²SCAN's for equal paths is the opposite of that for equal times, and so may be wrong.", "r²SCAN": -0.081, "PBEsol": -0.074, "LAK": -0.069, "HSE06": -0.045, "r²SCAN with spin–orbit coupling": -0.074}, {"member": "LaAg (Pm-3m)", "note": "In HSE06 the program warned of a possible lower state, with a gap or unpaired spins, though true metals can get that warning too. None was searched for. Its lattice has imaginary harmonic phonons at 295 K in r²SCAN and PBEsol, of up to 3i meV. Whether the real crystal keeps this structure wasn't calculated. In r²SCAN the program warned that its phonons hadn't converged with their meshes.", "r²SCAN": 1.31, "PBEsol": 1.35, "LAK": 1.2, "HSE06": 1.44, "r²SCAN with spin–orbit coupling": 1.28}], "agreement": {"margin": 0.05, "all methods": {"on_each_member's_sign": {"agree": 4, "disagree": 0, "too_close_to_tell": 3}, "on_each_pair's_order": {"agree": 19, "disagree": 1, "too_close_to_tell": 1}}, "PBEsol against r²SCAN": {"on_each_member's_sign": {"agree": 5, "disagree": 0, "too_close_to_tell": 2}, "on_each_pair's_order": {"agree": 19, "disagree": 1, "too_close_to_tell": 1}, "mean_difference": 0.0727, "mean_absolute_difference_as_percent_of_the_mean_size": 16.8, "mean_absolute_difference_in_changes_between_members_as_percent_of_their_mean_size": 19.5}, "LAK against r²SCAN": {"on_each_member's_sign": {"agree": 5, "disagree": 0, "too_close_to_tell": 2}, "on_each_pair's_order": {"agree": 20, "disagree": 0, "too_close_to_tell": 1}, "mean_difference": -0.0371, "mean_absolute_difference_as_percent_of_the_mean_size": 9.7, "mean_absolute_difference_in_changes_between_members_as_percent_of_their_mean_size": 10.4}, "HSE06 against r²SCAN": {"on_each_member's_sign": {"agree": 4, "disagree": 0, "too_close_to_tell": 3}, "on_each_pair's_order": {"agree": 20, "disagree": 0, "too_close_to_tell": 1}, "mean_difference": -0.000429, "mean_absolute_difference_as_percent_of_the_mean_size": 9.7, "mean_absolute_difference_in_changes_between_members_as_percent_of_their_mean_size": 9.8}, "r²SCAN with spin–orbit coupling against r²SCAN": {"on_each_member's_sign": {"agree": 5, "disagree": 0, "too_close_to_tell": 2}, "on_each_pair's_order": {"agree": 20, "disagree": 0, "too_close_to_tell": 1}, "mean_difference": -0.0219, "mean_absolute_difference_as_percent_of_the_mean_size": 4.7, "mean_absolute_difference_in_changes_between_members_as_percent_of_their_mean_size": 2.7}}}, {"quantity": "the mean weak-field Hall coefficient at 295 K, for the phonons' own scattering, in 1e-10 m³/C", "methods_and_checks": ["Plane-wave PAW DFT, on perfect crystals at zero pressure, some of which may really be disordered, or stable only at another pressure or temperature. The main method is r²SCAN. The linearised Boltzmann equation was solved at 295 K, at each functional's own 0 K lattice and without spin–orbit coupling, with harmonic phonons and their couplings from density-functional perturbation theory. It leaves out thermal expansion, anharmonicity, defects and all other scattering. The mean is a third of the Hall tensor's trace, and is negative for electrons. Our Hall coefficients missed their lab check, which was fixed beforehand for equal paths. In 15 nonmagnetic compounds at room temperature, two of them silicides and none an aluminide, the main method's differed from the measured ones by a median 59%, with one sign wrong, and 5 of 14 elements' signs were wrong too. For equal times the compounds' differed by 57%, with no sign wrong. With the phonons' own scattering they differed by 39%, with no sign wrong, in the 14 that gave a value. Most of the measurements are of films or were read off figures, and three doubtful ones were left out. Other studies of three of our worst misses, which we looked for only afterwards, differ from those used by up to tenfold and lie nearer to ours, so these figures may overstate our errors up to twofold."], "members": [{"member": "LiAg (Pm-3m)", "r²SCAN": -0.687, "PBEsol": -0.639, "RPBE": -0.781}, {"member": "MgAg (Pm-3m)", "r²SCAN": 0.383, "PBEsol": 0.414, "RPBE": 0.189}, {"member": "ScAg (Pm-3m)", "note": "In HSE06 the program warned of a possible lower state, with a gap or unpaired spins, though true metals can get that warning too. None was searched for.", "r²SCAN": 0.639, "PBEsol": 0.475, "RPBE": 0.551}, {"member": "AgZn (Pm-3m)", "note": "In PBEsol the program puts the Hall tensor's numerical error at over 5%. With the phonons' scattering, the methods disagree on the mean Hall coefficient's sign.", "r²SCAN": 0.057, "PBEsol": 0.098, "RPBE": -0.081}, {"member": "YAg (Pm-3m)", "note": "In HSE06 the program warned of a possible lower state, with a gap or unpaired spins, though true metals can get that warning too. None was searched for.", "r²SCAN": 1.18, "PBEsol": 1.8, "RPBE": 1.83}, {"member": "AgCd (Pm-3m)", "note": "Its lattice has imaginary harmonic phonons at 295 K in r²SCAN, PBEsol and RPBE, of up to 2.2i meV. Whether the real crystal keeps this structure wasn't calculated. There's no value in r²SCAN, PBEsol and RPBE."}, {"member": "LaAg (Pm-3m)", "note": "In HSE06 the program warned of a possible lower state, with a gap or unpaired spins, though true metals can get that warning too. None was searched for. Its lattice has imaginary harmonic phonons at 295 K in r²SCAN and PBEsol, of up to 3i meV. Whether the real crystal keeps this structure wasn't calculated. In r²SCAN the program warned that its phonons hadn't converged with their meshes. In RPBE the program warned that its phonons hadn't converged with their meshes. There's no value in r²SCAN and PBEsol.", "RPBE": 2.0}], "agreement": {"margin": 0.05, "all methods": {"on_each_member's_sign": {"agree": 4, "disagree": 1}, "on_each_pair's_order": {"agree": 10, "disagree": 0}}, "r²SCAN against RPBE": {"on_each_member's_sign": {"agree": 4, "disagree": 1}, "on_each_pair's_order": {"agree": 10, "disagree": 0}, "mean_difference": -0.0272, "mean_absolute_difference_as_percent_of_the_mean_size": 33.9, "mean_absolute_difference_in_changes_between_members_as_percent_of_their_mean_size": 29.7}, "PBEsol against RPBE": {"on_each_member's_sign": {"agree": 4, "disagree": 1}, "on_each_pair's_order": {"agree": 10, "disagree": 0}, "mean_difference": 0.088, "mean_absolute_difference_as_percent_of_the_mean_size": 19.0, "mean_absolute_difference_in_changes_between_members_as_percent_of_their_mean_size": 13.9}}}, {"quantity": "the transverse magnetoresistance at 295 K, in 10 T and for a path of 10 nm, in %", "methods_and_checks": ["Plane-wave PAW DFT, on perfect crystals at zero pressure, some of which may really be disordered, or stable only at another pressure or temperature. The main method is r²SCAN. Every method takes the main one's 0 K lattice. The transport is semiclassical, and the scattering isn't calculated: all states are assumed to have equal paths. It's a mean over three axes at right angles, and has no lab check."], "members": [{"member": "LiAg (Pm-3m)", "r²SCAN": 0.77, "PBEsol": 0.81, "LAK": 0.78, "HSE06": 0.75, "r²SCAN with spin–orbit coupling": 0.73}, {"member": "MgAg (Pm-3m)", "r²SCAN": 0.44, "PBEsol": 0.45, "LAK": 0.45, "HSE06": 0.46, "r²SCAN with spin–orbit coupling": 0.41}, {"member": "ScAg (Pm-3m)", "note": "In HSE06 the program warned of a possible lower state, with a gap or unpaired spins, though true metals can get that warning too. None was searched for.", "r²SCAN": 0.96, "PBEsol": 0.97, "LAK": 1.0, "HSE06": 1.0, "r²SCAN with spin–orbit coupling": 0.86}, {"member": "AgZn (Pm-3m)", "r²SCAN": 0.61, "PBEsol": 0.62, "LAK": 0.55, "HSE06": 0.64, "r²SCAN with spin–orbit coupling": 0.55}, {"member": "YAg (Pm-3m)", "note": "In HSE06 the program warned of a possible lower state, with a gap or unpaired spins, though true metals can get that warning too. None was searched for.", "r²SCAN": 0.56, "PBEsol": 0.48, "LAK": 0.64, "HSE06": 0.64, "r²SCAN with spin–orbit coupling": 0.5}, {"member": "AgCd (Pm-3m)", "note": "Its lattice has imaginary harmonic phonons at 295 K in r²SCAN, PBEsol and RPBE, of up to 2.2i meV. Whether the real crystal keeps this structure wasn't calculated.", "r²SCAN": 0.75, "PBEsol": 0.76, "LAK": 0.72, "HSE06": 0.71, "r²SCAN with spin–orbit coupling": 0.76}, {"member": "LaAg (Pm-3m)", "note": "In HSE06 the program warned of a possible lower state, with a gap or unpaired spins, though true metals can get that warning too. None was searched for. Its lattice has imaginary harmonic phonons at 295 K in r²SCAN and PBEsol, of up to 3i meV. Whether the real crystal keeps this structure wasn't calculated. In r²SCAN the program warned that its phonons hadn't converged with their meshes.", "r²SCAN": 0.33, "PBEsol": 0.45, "LAK": 0.38, "HSE06": 0.29, "r²SCAN with spin–orbit coupling": 0.3}], "agreement": {"margin": 0.01, "all methods": {"on_each_member's_sign": {"agree": 7, "disagree": 0}, "on_each_pair's_order": {"agree": 18, "disagree": 2, "too_close_to_tell": 1}}, "PBEsol against r²SCAN": {"on_each_member's_sign": {"agree": 7, "disagree": 0}, "on_each_pair's_order": {"agree": 20, "disagree": 0, "too_close_to_tell": 1}, "mean_difference": 0.0171, "mean_absolute_difference_as_percent_of_the_mean_size": 6.3, "mean_absolute_difference_in_changes_between_members_as_percent_of_their_mean_size": 24.1}, "LAK against r²SCAN": {"on_each_member's_sign": {"agree": 7, "disagree": 0}, "on_each_pair's_order": {"agree": 20, "disagree": 1}, "mean_difference": 0.0143, "mean_absolute_difference_as_percent_of_the_mean_size": 6.3, "mean_absolute_difference_in_changes_between_members_as_percent_of_their_mean_size": 22.3}, "HSE06 against r²SCAN": {"on_each_member's_sign": {"agree": 7, "disagree": 0}, "on_each_pair's_order": {"agree": 20, "disagree": 0, "too_close_to_tell": 1}, "mean_difference": 0.01, "mean_absolute_difference_as_percent_of_the_mean_size": 6.1, "mean_absolute_difference_in_changes_between_members_as_percent_of_their_mean_size": 20.8}, "r²SCAN with spin–orbit coupling against r²SCAN": {"on_each_member's_sign": {"agree": 7, "disagree": 0}, "on_each_pair's_order": {"agree": 20, "disagree": 1}, "mean_difference": -0.0443, "mean_absolute_difference_as_percent_of_the_mean_size": 7.5, "mean_absolute_difference_in_changes_between_members_as_percent_of_their_mean_size": 15.3}}}]}